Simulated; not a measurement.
{"formula": "W2MoMn3B4", "space_group": "Amm2", "property": "electric field gradients and quadrupole couplings", "method": {"name": "r²SCAN", "program": "dft", "known_error": "In our tests on 74 crystals, none a known magnet or with a U, 83 quadrupole couplings lay typically 10% from the measured ones, but small ones can be far off, and in four salts with nearly degenerate d orbitals Fe's Mössbauer splittings were mostly 1.6 to 3 times too large."}, "notes": ["The gradients are for atoms at rest. Vzz is the tensor's principal value of largest size. A coupling is the size of eQVzz/h, for the isotope's tabulated quadrupole moment Q (Stone, IAEA, INDC(NDS)-0833, 2021). A site's number counts its element's sites in the structure's order.", "Spin–orbit coupling is left out, which can move the gradients at and beside W. In our tests it moved some heavy elements' by next to nothing, and Bi's in Bi₂Se₃ by over half.", "We haven't compared a gradient at W with measurement, so the known error doesn't cover it.", "The gradients are those of the magnetic state, whose order, uneven filling of the orbitals or slight distortion can give a site a gradient or an asymmetry that the structure's symmetry forbids. Where it makes a site's atoms differ, the largest is given. An NQR line leaves out the hyperfine field of that order, which would split it.", "The remaining notes are on the crystal's structure and ground state.", "r²SCAN can give a metal moments that are too large, or that the real one lacks, and can choose the wrong order."], "caution": "Some of these results are doubtful; see the notes after them.", "structure": {"cell": {"a": 3.14, "b": 8.105, "c": 8.061}, "sites": [["W", "4d", 0, 0.1771, 0], ["Mo", "2a", 0, 0, 0.3265], ["Mn", "2a", 0, 0, 0.6797], ["Mn", "4e", 0.5, 0.2464, 0.7493], ["B", "2b", 0.5, 0, 0.1134], ["B", "2b", 0.5, 0, 0.88], ["B", "4e", 0.5, 0.1108, 0.5088]], "relaxed_in": "r²SCAN", "starting_structure": "a calculated one, made by putting other elements into a structure from the Materials Project or the Crystallography Open Database and relaxing it with the learned potential PET-OMat"}, "values": {"sites": {"W": {"Vzz_1e21_V_per_m2": -6.58, "asymmetry": 0.26}, "Mo": {"Vzz_1e21_V_per_m2": 2.43, "asymmetry": 0.96, "isotope": "95Mo", "quadrupole_coupling_size_MHz": 1.29, "highest_NQR_line_MHz": 0.344}, "Mn1": {"Vzz_1e21_V_per_m2": 1.86, "asymmetry": 0.43, "isotope": "55Mn", "quadrupole_coupling_size_MHz": 14.8, "highest_NQR_line_MHz": 4.3}, "Mn2": {"Vzz_1e21_V_per_m2": 1.96, "asymmetry": 0.34, "isotope": "55Mn", "quadrupole_coupling_size_MHz": 15.6, "highest_NQR_line_MHz": 4.59}, "B1": {"Vzz_1e21_V_per_m2": 0.3, "asymmetry": 0.88, "Vzz_axis": "along c (towards a neighbouring B)", "isotope": "11B", "quadrupole_coupling_size_MHz": 0.296, "highest_NQR_line_MHz": 0.166}, "B2": {"Vzz_1e21_V_per_m2": 0.41, "asymmetry": 0.13, "Vzz_axis": "along c (towards a neighbouring B)", "isotope": "11B", "quadrupole_coupling_size_MHz": 0.398, "highest_NQR_line_MHz": 0.2}, "B3": {"Vzz_1e21_V_per_m2": 0.34, "asymmetry": 0.51, "Vzz_axis": "at 62° to its shortest bond (to B)", "isotope": "11B", "quadrupole_coupling_size_MHz": 0.338, "highest_NQR_line_MHz": 0.176}}}, "ground_state": {"method": "r²SCAN", "program": "dft", "energy_above_hull_meV_per_atom": 18, "magnetic_order": "antiferromagnetic"}, "notes_on_the_results": {"notes": ["By Löwdin's projections, B1's p orbital along the axis of Vzz holds 0.86 electrons, and the two across it 0.95 each on average; B2's p orbital along the axis of Vzz holds 0.86 electrons, and the two across it 0.96 each on average; B3's p orbital along the axis of Vzz holds 0.92 electrons, and the two across it 0.93 each on average. These counts move charge from anions to cations, so they compare only between sites with like neighbours, and to about 0.03 electron. In our tests an imbalance of under 0.2 electron followed the gradient poorly.", "At W, Mo, Mn1 and Mn2, a coarser mesh of k-points may change the gradient by up to a quarter, or by 0.04 × 10²¹ V/m² where it is small.", "Where the asymmetry is near 1, Vzz's sign and axis say little."]}, "run_times": {"this_property": ["r²SCAN single point with electric field gradients, 2 runs (20 atoms, spin-polarised): 55 s (450 k-points) and 1.7 min (900 k-points) on 16 vCPUs (AMD EPYC).", "r²SCAN single point (20 atoms, 396 k-points, spin-polarised): 68 s on 16 vCPUs (AMD EPYC).", "Together these used 60 vCPU-minutes."]}}